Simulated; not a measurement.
{"material": "amorphous SiO₂/largely crystalline HfO₂ with an oxide layer of 50% Ge and 50% Pm", "family": "dipole layers between amorphous silica and largely crystalline hafnia", "design": {"dopant": "Pm", "codopant": "Ge", "share": 50}, "added_cations_1e14_per_cm2": {"Ge": 3.63, "Pm": 3.63}, "method": "Learned potentials made this structure. NEP89 quenched the two films, and PET-MAD relaxed them, and then, with every mass set to 25 u, melted the middle of the stack at 5000 K, held it at 3200 K for 4.5 ps, cooled it to 1400 K in 9 ps and then to 100 K, and relaxed it. r²SCAN in our DFT code at 500 eV (PAW, Γ point, dipole correction) then relaxed it for up to 12 steps, towards 0.12 eV/Å. Atoms tagged 0 stayed where the potentials put them, and those tagged 2 moved as one body. The undoped stacks' and crystalline oxides' values were calculated beforehand in our DFT code, with the same PAW files. A threshold shift is the vacuum step of a blank, which is the same stack with a layer of HfO₂, less this stack's. The learned potential is poor for open 4f shells, so it melted La in place of Pm, and only the DFT relaxation tells the two apart. There Pm is trivalent, with its 4f electrons held in the core, so their levels are left out of the gap.", "check_against_measurements": "This method missed its check: for six elements, differences between mean shifts were 0.32 V off, where 0.25 was allowed and predicting no change gives 0.44. That supports a large change's direction, and not its size. The other quantities are unchecked. No measured shift was compared for Ge. No measured shift was compared for Pm.", "limits": "There is no silicon channel, gate metal or fixed charge, and the layer was put at the interface by hand. The potentials have no explicit long-range electrostatics. PET-MAD's energies favour large dipoles more than r²SCAN's do, so it probably exaggerates differences between layers. The slab's free faces can set its gap. The melt's height is fixed by an assumed volume for each oxide, which the added thickness mostly repeats.", "note": "This is one small glass. Its step scatters from glass to glass by 0.6 to 1.2 V, depending on the layer, so only the mean of many is a prediction. A state's shares are as our DFT code divides it among the atoms, and another division would give other shares.", "caution": "Some of these results are doubtful; see the notes after them.", "zero_of_the_shifts": "The blank only adds HfO₂ to HfO₂, which should shift nothing, yet its vacuum step lies 0.26 ± 0.05 V from that of the stack with no layer, for an unknown cause. So the zero of these shifts is unsure by about that much, and those from the blank were mostly more negative than the measured ones. This layer's mean shift is negative from the blank and positive from the stack with no layer, so the calculation doesn't show which way it moves a threshold.", "threshold_shift_of_all_cells_V": {"mean": -0.233, "standard_error": 0.072, "cells": 126, "mean_from_the_stack_with_no_layer": 0.036}, "r2SCAN": {"vacuum_step_hafnia_less_silica_eV": -1.793, "slab_gap_eV": 3.424, "highest_filled_state_shares": {"O": 0.96, "Si": 0.03, "Hf": 0.0, "Ge": 0.0, "Pm": 0.02}, "lowest_empty_state_shares": {"O": 0.4, "Si": 0.0, "Hf": 0.59, "Ge": 0.0, "Pm": 0.0}, "threshold_shift_V": 0.2, "largest_force_left_eV_per_angstrom": 0.114, "dopants": {"Ge": {"effective_coordination_number": 4.12, "oxygen_bond_angstrom": 1.781, "share_of_its_oxygens_on_Si": 0.18, "share_of_its_oxygens_on_Hf": 0.76}, "Pm": {"effective_coordination_number": 5.59, "oxygen_bond_angstrom": 2.372, "share_of_its_oxygens_on_Si": 0.4, "share_of_its_oxygens_on_Hf": 0.55}}, "Si_O_Si_bridges": 45, "oxygens_on_one_Si": 7, "O_O_bonds": 0}, "structure_from_the_learned_potentials": {"cell_angstrom": [10.5, 10.5, 29.0], "elements": "O O O Si O O Si O O Si Si Si O O Si Si O Si O Si O Si Si Si O O Si O Si O O O Si Si O O Si O O Si O O Si O O O O O O O O O O Si O Si Si O O Si O O O O O O O O Si O O O O O O O Hf Hf Hf Hf Hf Hf O Hf O Hf O O O O Hf O Hf O O O Hf O O Hf O O O O O O Hf Hf O O O O Hf Hf O O O O O O O O O O Hf O O O O O Hf Hf Hf Hf O Hf O Hf O O O O O Hf Ge Pm Pm O O O O Ge Pm O Ge O O O O O O Ge O O Pm O", "tags": "1001000010000011101111011111001000101000010000101111001100011000011101012112222121111112122211222211221111112121212121112122212122112222121212211111111111111111111111", "positions_angstrom": [[3.356, 9.874, 14.837], [1.394, 6.51, 7.341], [8.62, 4.161, 5.084], [0.807, 5.869, 10.451], [8.257, 10.079, 8.623], [5.277, 7.773, 5.556], [3.845, 8.242, 6.123], [9.301, 0.424, 6.522], [5.074, 8.501, 9.931], [4.896, 7.31, 8.834], [1.675, 0.043, 8.709], [8.517, 4.153, 8.212], [9.757, 8.275, 7.255], [2.667, 0.768, 7.672], [8.395, 10.051, 10.27], [7.124, 2.357, 10.936], [8.358, 3.255, 11.529], [6.628, 7.547, 6.409], [4.288, 6.054, 9.589], [10.066, 10.086, 12.786], [4.004, 2.13, 9.872], [5.663, 5.658, 12.268], [4.367, 3.67, 6.126], [6.0, 8.638, 11.231], [7.558, 8.755, 10.811], [10.257, 4.973, 11.276], [8.337, 4.944, 11.238], [2.004, 6.71, 11.29], [2.022, 5.938, 5.958], [6.277, 7.185, 7.976], [3.575, 0.991, 12.33], [3.202, 4.806, 5.992], [3.911, 0.792, 6.662], [8.727, 9.536, 7.173], [6.488, 2.694, 9.471], [3.847, 7.892, 7.727], [5.224, 0.908, 12.665], [3.892, 2.138, 5.704], [4.679, 3.568, 7.716], [0.535, 7.675, 8.062], [0.061, 2.708, 6.252], [7.651, 0.859, 10.78], [7.195, 4.681, 5.754], [7.486, 8.92, 6.342], [1.434, 8.998, 8.305], [0.747, 5.16, 5.242], [5.915, 2.194, 12.013], [3.81, 9.864, 5.881], [0.105, 6.954, 9.46], [5.339, 0.992, 14.235], [4.076, 5.255, 11.989], [7.649, 2.462, 15.283], [7.202, 4.192, 7.292], [10.064, 4.243, 5.903], [6.588, 4.967, 11.176], [3.165, 5.681, 10.704], [5.148, 2.332, 8.644], [7.341, 6.294, 5.693], [0.371, 0.977, 8.508], [2.822, 1.603, 10.874], [2.241, 0.238, 10.201], [2.702, 7.331, 5.369], [9.688, 4.899, 7.355], [8.979, 2.593, 8.328], [5.714, 4.137, 5.276], [2.011, 4.84, 9.886], [1.713, 2.544, 11.508], [8.414, 4.983, 9.574], [9.943, 1.676, 7.377], [5.626, 9.941, 12.114], [5.21, 1.019, 7.658], [1.175, 10.263, 12.977], [9.914, 0.831, 23.916], [1.366, 1.2, 19.359], [8.417, 4.878, 18.248], [1.164, 3.224, 21.9], [2.917, 4.642, 22.382], [1.164, 1.979, 23.488], [8.17, 7.224, 23.491], [10.068, 0.399, 18.332], [6.416, 4.643, 22.381], [8.042, 3.45, 19.732], [0.786, 4.235, 15.201], [6.247, 0.694, 18.766], [9.966, 9.699, 20.244], [2.863, 0.243, 18.358], [6.857, 7.355, 18.729], [8.176, 8.473, 21.909], [4.235, 6.539, 19.038], [1.166, 5.752, 22.101], [9.917, 9.888, 22.394], [1.168, 8.473, 21.908], [0.9, 3.109, 19.786], [6.333, 9.537, 20.223], [9.92, 8.52, 23.871], [2.916, 8.522, 23.864], [8.166, 1.977, 23.486], [2.914, 3.274, 23.856], [1.605, 6.429, 19.064], [8.222, 8.568, 19.732], [9.915, 3.273, 23.862], [4.665, 0.503, 22.098], [8.11, 10.173, 18.466], [4.668, 9.507, 17.989], [2.574, 5.588, 16.805], [9.71, 7.434, 19.07], [4.746, 8.291, 19.64], [5.985, 3.063, 16.241], [4.667, 5.756, 22.093], [6.155, 5.185, 16.649], [6.413, 3.273, 23.852], [2.949, 9.202, 20.086], [2.914, 9.89, 22.39], [5.315, 9.982, 15.596], [2.92, 6.079, 23.91], [8.496, 6.753, 16.351], [8.168, 0.5, 22.102], [9.905, 4.364, 20.324], [2.851, 4.24, 20.185], [1.924, 2.06, 14.396], [2.915, 0.833, 23.912], [6.58, 2.841, 18.198], [1.163, 0.501, 22.103], [4.663, 3.23, 21.898], [6.415, 9.891, 22.39], [6.37, 4.55, 20.294], [6.417, 6.08, 23.909], [4.213, 3.619, 15.411], [8.171, 3.224, 21.9], [8.168, 5.753, 22.098], [2.342, 3.289, 16.145], [4.904, 3.22, 19.775], [4.664, 1.979, 23.482], [4.669, 7.226, 23.488], [9.916, 6.078, 23.914], [9.917, 4.639, 22.386], [5.614, 8.03, 15.378], [1.167, 7.225, 23.492], [1.22, 3.763, 17.961], [6.418, 8.522, 23.862], [4.301, 1.309, 19.347], [4.667, 8.478, 21.906], [6.413, 0.833, 23.91], [0.995, 8.215, 19.729], [7.366, 6.098, 17.538], [7.8, 7.442, 14.141], [0.036, 5.7, 17.215], [7.385, 10.02, 15.192], [9.471, 8.809, 13.495], [1.144, 9.446, 18.117], [9.69, 0.795, 16.432], [3.009, 5.338, 18.574], [0.197, 3.26, 13.075], [5.641, 1.078, 16.827], [8.474, 0.898, 15.152], [9.787, 10.079, 11.14], [9.403, 0.966, 13.564], [6.638, 1.876, 20.313], [5.8, 7.34, 12.179], [4.058, 3.904, 18.07], [2.571, 1.429, 16.89], [2.459, 0.501, 13.884], [9.527, 2.128, 19.172], [5.94, 5.451, 13.828], [4.372, 6.122, 15.335], [8.431, 5.893, 12.562]]}, "structure_after_r2SCAN": {"cell_angstrom": [10.5, 10.5, 29.0], "elements": "O O O Si O O Si O O Si Si Si O O Si Si O Si O Si O Si Si Si O O Si O Si O O O Si Si O O Si O O Si O O Si O O O O O O O O O O Si O Si Si O O Si O O O O O O O O Si O O O O O O O Hf Hf Hf Hf Hf Hf O Hf O Hf O O O O Hf O Hf O O O Hf O O Hf O O O O O O Hf Hf O O O O Hf Hf O O O O O O O O O O Hf O O O O O Hf Hf Hf Hf O Hf O Hf O O O O O Hf Ge Pm Pm O O O O Ge Pm O Ge O O O O O O Ge O O Pm O", "tags": "1001000010000011101111011111001000101000010000101111001100011000011101012112222121111112122211222211221111112121212121112122212122112222121212211111111111111111111111", "positions_angstrom": [[3.393, 9.51, 14.452], [1.394, 6.51, 7.341], [8.62, 4.161, 5.084], [0.811, 5.798, 10.424], [8.257, 10.079, 8.623], [5.277, 7.773, 5.556], [3.845, 8.242, 6.123], [9.301, 0.424, 6.522], [5.021, 8.486, 9.952], [4.896, 7.31, 8.834], [1.675, 0.043, 8.709], [8.517, 4.153, 8.212], [9.757, 8.275, 7.255], [2.667, 0.768, 7.672], [8.381, 9.937, 10.236], [7.159, 2.253, 10.907], [8.396, 3.167, 11.487], [6.628, 7.547, 6.409], [4.304, 6.029, 9.559], [10.11, 9.734, 12.596], [4.028, 2.141, 9.86], [5.666, 5.508, 12.16], [4.367, 3.67, 6.126], [5.975, 8.546, 11.236], [7.506, 8.669, 10.762], [10.288, 4.852, 11.242], [8.35, 4.86, 11.185], [2.017, 6.602, 11.287], [2.022, 5.938, 5.958], [6.277, 7.185, 7.976], [3.593, 0.894, 12.23], [3.202, 4.806, 5.992], [3.911, 0.792, 6.662], [8.727, 9.536, 7.173], [6.527, 2.586, 9.447], [3.847, 7.892, 7.727], [5.219, 0.829, 12.626], [3.892, 2.138, 5.704], [4.679, 3.568, 7.716], [0.535, 7.675, 8.062], [0.061, 2.708, 6.252], [7.736, 0.764, 10.839], [7.195, 4.681, 5.754], [7.486, 8.92, 6.342], [1.434, 8.998, 8.305], [0.747, 5.16, 5.242], [5.946, 2.093, 11.982], [3.81, 9.864, 5.881], [0.124, 6.923, 9.459], [5.278, 0.905, 14.204], [4.081, 5.105, 11.891], [7.662, 2.004, 15.036], [7.202, 4.192, 7.292], [10.064, 4.243, 5.903], [6.601, 4.815, 11.08], [3.165, 5.6, 10.637], [5.148, 2.332, 8.644], [7.341, 6.294, 5.693], [0.371, 0.977, 8.508], [2.852, 1.575, 10.819], [2.277, 0.203, 10.177], [2.702, 7.331, 5.369], [9.688, 4.899, 7.355], [8.979, 2.593, 8.328], [5.714, 4.137, 5.276], [2.009, 4.805, 9.781], [1.737, 2.509, 11.413], [8.443, 4.993, 9.551], [9.943, 1.676, 7.377], [5.623, 9.82, 12.18], [5.21, 1.019, 7.658], [1.228, 9.845, 12.702], [9.79, 0.173, 23.503], [1.251, 0.618, 18.925], [8.422, 4.24, 17.819], [1.041, 2.566, 21.487], [2.793, 3.984, 21.968], [1.041, 1.321, 23.075], [8.046, 6.566, 23.078], [9.956, -0.219, 17.968], [6.293, 3.985, 21.967], [7.926, 2.845, 19.311], [0.625, 3.83, 14.91], [6.154, 0.082, 18.46], [9.857, 9.064, 19.844], [2.763, -0.313, 17.926], [6.785, 6.694, 18.336], [8.052, 7.815, 21.495], [4.114, 5.948, 18.551], [1.042, 5.094, 21.688], [9.794, 9.23, 21.981], [1.044, 7.816, 21.494], [0.76, 2.511, 19.377], [6.205, 8.889, 19.823], [9.797, 7.862, 23.457], [2.792, 7.864, 23.451], [8.042, 1.319, 23.073], [2.79, 2.616, 23.443], [1.456, 5.83, 18.668], [8.106, 7.925, 19.311], [9.791, 2.615, 23.448], [4.541, -0.154, 21.684], [7.996, 9.55, 18.086], [4.509, 8.91, 17.594], [2.454, 5.078, 16.408], [9.612, 6.867, 18.592], [4.596, 7.687, 19.222], [5.855, 2.418, 15.819], [4.544, 5.098, 21.68], [6.1, 4.54, 16.36], [6.29, 2.615, 23.439], [2.823, 8.597, 19.698], [2.79, 9.232, 21.977], [5.269, 9.499, 15.257], [2.797, 5.421, 23.496], [8.449, 6.181, 15.981], [8.044, -0.158, 21.688], [9.775, 3.75, 19.93], [2.738, 3.654, 19.795], [1.752, 1.662, 14.143], [2.792, 0.176, 23.499], [6.419, 2.265, 17.837], [1.04, -0.156, 21.69], [4.539, 2.572, 21.484], [6.292, 9.233, 21.976], [6.261, 3.948, 19.89], [6.294, 5.422, 23.495], [4.121, 3.227, 15.027], [8.048, 2.566, 21.486], [8.045, 5.095, 21.684], [2.281, 2.855, 15.801], [4.777, 2.632, 19.343], [4.54, 1.321, 23.069], [4.545, 6.568, 23.074], [9.793, 5.42, 23.5], [9.794, 3.981, 21.972], [5.61, 7.57, 15.214], [1.044, 6.567, 23.079], [1.106, 3.246, 17.593], [6.295, 7.864, 23.448], [4.19, 0.715, 18.971], [4.543, 7.82, 21.492], [6.29, 0.175, 23.497], [0.886, 7.63, 19.304], [7.35, 5.46, 17.159], [7.754, 7.213, 14.028], [-0.036, 5.134, 16.794], [7.294, 9.627, 14.702], [9.493, 8.521, 13.378], [1.056, 8.869, 17.7], [9.623, 0.196, 16.082], [2.847, 4.752, 18.183], [0.107, 2.97, 12.847], [5.628, 0.46, 16.553], [8.458, 0.452, 14.797], [9.825, 9.795, 10.966], [9.468, 0.66, 13.295], [6.522, 1.286, 19.952], [5.814, 7.199, 12.121], [3.867, 3.307, 17.643], [2.603, 0.96, 16.519], [2.423, 0.166, 13.623], [9.409, 1.51, 18.795], [5.984, 5.214, 13.686], [4.446, 5.603, 15.25], [8.422, 5.845, 12.442]]}, "notes_on_the_results": {"known_limit": "Where our DFT code holds a lanthanide's 4f shell in the core, it uses pslibrary's PAW files with an added f projector. That projector was set by agreement with VASP, so a repeat in VASP isn't wholly independent. "}, "run_times": ["melt and quench of 2 cells with the learned potential PET-MAD, 64 runs (166 atoms): 2,229 to 7,440 s each on 4 vCPUs (AMD EPYC, Intel Xeon).", "r²SCAN relaxation in our DFT code, 127 runs (166 atoms): 146 to 2,264 s each on 16 vCPUs (AMD EPYC, Intel Xeon).", "HSE06 single point in our DFT code, 4 runs (166 atoms): 524 to 1,050 s each on 16 vCPUs (AMD EPYC, Intel Xeon)."]}